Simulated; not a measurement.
{"formula": "Tl3DyBi2S6", "space_group": "C2/m", "property": "refractive index and optical absorption", "method": {"name": "r²SCAN+rVV10 by independent particles, moved to HSE06's gap, without excitons, local fields, phonons or spin–orbit coupling", "program": "our DFT code", "known_error": "We have no test with 4f electrons held in the core, and in our tests on 54 other crystals with direct gaps over 1.2 eV, it missed the refractive index measured below the gap by 3% on average."}, "notes": ["If p, d or f levels of Tl and Bi form a band edge, spin–orbit coupling mixes them, which can brighten a weak or forbidden transition, though not one that parity forbids, and can shrink the spread between polarisations. The 4f electrons of Dy are held in the core, so every transition from or to them is missing, and the real crystal can absorb light below these onsets.", "The onsets share the error of HSE06's gap. In our tests on 56 compounds of Tl, Pb or Bi, HSE06 without spin–orbit coupling missed the measured gap by 0.5 eV on average, and was usually too wide.", "Coordinates of k are in the reciprocal axes of the conventional cell.", "The remaining notes are on the crystal's structure and ground state.", "Dy is calculated as trivalent, with its 4f electrons held in the core, so their moment and levels are left out. Its PAW file is pslibrary's, regenerated with an added f projector that was set by agreement with VASP.", "Without spin–orbit coupling, the gap in r²SCAN+rVV10 of a compound of Pb, Bi or Po can be far wider than the real one, as it is in PbTe and Bi₂Te₃.", "With spin–orbit coupling a gap in r²SCAN+rVV10 is usually too narrow, so it needn't be nearer the real one than the gap without.", "The ground state's values with spin–orbit coupling are our DFT code's without it, plus the changes that VASP finds in r²SCAN, since our DFT code can't add it with our PAW files that hold 4f electrons in the core."], "caution": "Some of these results are doubtful; see the notes after them.", "values": {"refractive_index_at_long_wavelengths": 3.16, "electronic_permittivity": 9.97, "refractive_index_at_589_nm": 3.79, "refractive_index_at_589_nm_by_polarisation": {"along b": 3.77, "at 51° from c": 3.78, "at 33° from a": 3.81}, "birefringence_at_long_wavelengths": 0.043, "birefringence_at_589_nm": 0.041, "abbe_number": null, "onset_of_direct_absorption_at_1_per_μm_eV": 2.13, "onset_above_band_gap_eV": 0.63, "onset_of_direct_absorption_at_10_per_μm_eV": 2.55, "direct_absorption_at_589_nm_per_μm": 0.54, "efficiency_of_an_ideal_solar_cell_0.5_μm_thick_by_direct_absorption_percent": 13.2}, "structure": {"cell": {"a": 7.039, "b": 12.195, "c": 7.747, "beta": 107.61}, "sites": [["Tl", "2a", 0, 0, 0], ["Tl", "4g", 0, 0.3326, 0], ["Dy", "2d", 0, 0.5, 0.5], ["Bi", "4h", 0, 0.1665, 0.5], ["S", "4i", 0.2441, 0, 0.7077], ["S", "8j", 0.2312, 0.3374, 0.7069]], "relaxed_in": "r²SCAN+rVV10", "starting_structure": "a calculated one from the Alexandria database"}, "ground_state": {"method": "r²SCAN+rVV10", "program": "our DFT code", "energy_above_hull_meV_per_atom": 0, "magnetic_order_without_4f_moments": "none"}, "notes_on_the_results": {"notes": ["Every transition is moved up by 0.33 eV, which makes the least direct gap 1.95 eV, as in HSE06. The band gap in HSE06 is 1.50 eV, and without phonons nothing is absorbed between the two.", "The transition across r²SCAN+rVV10's least direct gap, at the zone-boundary point k = (0, 1, 0), is forbidden or nearly so: its Kane energy 2|p|²/m is under 0.01 eV. The first transition at that point whose mean Kane energy is 1 eV or more lies 0.11 eV higher.", "Some polarisation reaches 1 per μm at 2.09 eV, and at 2.28 eV all of them do, a spread of 0.19 eV. The first polarisation lies along a and the last nearly perpendicular to the ab plane, 85° apart.", "Up to 9 eV, the mean ε₂, smoothed by 0.1 eV, has a peak of 21 at 3.9 eV.", "Light of 589 nm lies above the direct gap, so the index there is the real part of a complex one, which we haven't tested and which can change fast with the wavelength. The mean index rises by 0.6073 from 656 to 486 nm, for an Abbe number of 4.6, which doesn't count, since the crystal absorbs at or near those wavelengths.", "Sunlight (AM1.5G) offers 28.9 mA/cm² above the band gap of 1.50 eV, of which a film 500 nm thick on a mirror, with no reflection at its front, absorbs 12.1 by direct transitions. With only the radiative loss of a perfect absorber with that gap, a film's efficiency would be 13.2%. With so indirect a gap a real film also absorbs with a phonon's help, as silicon does, and could be far more efficient.", "Spin–orbit coupling, which is left out, narrows the least direct gap by an estimated 0.32 eV, and may move the onsets by as much. The absorption at 589 nm could then be much stronger. A solar cell's efficiency could be far from this one.", "The remaining notes are on the crystal's structure and ground state.", "The ground state's band edges weren't searched for again with spin–orbit coupling, so its gap with that may be too wide."]}, "run_times": {"this_property": ["Our DFT code, HSE06 single point with band energies (12 atoms, 48 k-points, bands at 4 k-points): 1.8 min on 16 vCPUs (Intel Xeon).", "Our DFT code, r²SCAN+rVV10 single point with independent-particle optics (12 atoms, 4×4×4 k-mesh, 121 bands, k·p interpolation between the k-points): 2.5 min on 4 vCPUs (Intel Xeon).", "Our DFT code, r²SCAN+rVV10 single point with independent-particle optics (12 atoms, 4×4×4 k-mesh, 1 k-point for the optics, 27 empty bands): 62 s on 4 vCPUs (Intel Xeon).", "Together these used 42 vCPU-minutes."]}}